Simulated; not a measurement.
{"formula": "Ba2Rh5Sb4", "space_group": "Fmmm", "property": "orbital make-up of the electronic states", "method": {"name": "r²SCAN, with Löwdin's projections of the states", "program": "our DFT code", "known_error": "In our tests on 61 crystals, our DFT code and VASP agreed within 0.05 eV on a centre and 1 point on a share nine times in ten, but another choice of orbitals often changes a share by 10 to 60% of itself, and typically moves a centre by 0.1 eV, or by 0.3 for an early metal's d and 0.7 for a metal's p."}, "notes": ["Our DFT code projects the states on free atoms' orbitals, made orthogonal by Löwdin's method, and our own script averages over energy, so counts and shares are approximate.", "A shell's centre is the mean energy of the middle 80% of its filled states, over all its element's atoms, and its marks are the means around their 10% and 90% points. Its count includes its share of the bonds, so a formally empty shell has one too.", "Energies are from the Fermi level, and states are counted down to −12 eV, or −17 for Ba 5p, Sb 5s and Sb 5p. A shell may have gaps between its marks, so its centre is a mean and needn't be a level. Weight in a distant band can pull a mark far out, and the centre too.", "Densities of states are of both spins, and are converged to about 5%, except beside narrow peaks and in dips. Those at the Fermi level are averaged over about 0.1 eV, so beside a steep edge they take in its tail.", "The rest of the states lies in shells that aren't named, such as most elements' outer s, or in no orbital, as between the atoms. Most metals' empty p shells aren't projected on, so their neighbours' counts and shares take in part of that weight.", "The empty d shell of Ba is projected on for the shares, and not for the counts.", "The d shell of Ba is wide enough to take in part of the neighbours' states, so its weight at the Fermi level can be too high.", "These states are calculated without spin–orbit coupling, which would split Ba 5p and Sb 5p."], "structure": {"cell": {"a": 6.01, "b": 11.033, "c": 15.411}, "sites": [["Ba", "8i", 0, 0, 0.3668], ["Rh", "4a", 0, 0, 0], ["Rh", "8e", 0.25, 0.25, 0], ["Rh", "8f", 0.25, 0.25, 0.25], ["Sb", "16m", 0, 0.1637, 0.1259]], "relaxed_in": "r²SCAN", "starting_structure": "a calculated one from the Alexandria database"}, "values": {"filled_shells": {"Ba 5p": {"electrons_per_atom": 6.0, "centre_eV": -13.76, "lower_mark_eV": -13.9, "upper_mark_eV": -13.0}, "Rh 4d": {"electrons_per_atom": 8.6, "centre_eV": -2.51, "lower_mark_eV": -4.6, "upper_mark_eV": -1.1}, "Sb 5s": {"electrons_per_atom": 1.6, "centre_eV": -10.23, "lower_mark_eV": -11.3, "upper_mark_eV": -5.9}, "Sb 5p": {"electrons_per_atom": 3.5, "centre_eV": -3.89, "lower_mark_eV": -5.8, "upper_mark_eV": -0.9}}, "states_at_the_fermi_level_per_eV_per_atom": 0.57, "mean_states_per_eV_per_atom_in_ranges_from_the_fermi_level": {"−1.5 to 0 eV": 0.64, "−0.3 to 0 eV": 0.48, "0 to 0.3 eV": 0.67, "0 to 1.5 eV": 0.53}, "shares_at_the_fermi_level_percent": {"Rh 4d": 50, "Sb 5p": 29, "Ba 5d": 12, "Sb 5s": 2, "the rest": 7}, "states_at_the_fermi_level_per_eV_per_atom_of_its_element": {"Ba 5d": 0.39, "Rh 4d": 0.62, "Sb 5s": 0.03, "Sb 5p": 0.45}}, "ground_state": {"method": "r²SCAN", "program": "our DFT code", "energy_above_hull_meV_per_atom": 92, "magnetic_order": "none"}, "notes_on_the_results": {"notes": ["Within 1.5 eV of the Fermi level the density of states, per eV and atom and averaged over about 0.1 eV, is highest (1.64) at the lower end of that range. Within 1.5 eV of the Fermi level it is lowest (0.29) at +1.05 eV."]}, "run_times": {"this_property": ["Our DFT code, r²SCAN single point with density of states, 2 runs (11 atoms, 7×7×7 k-mesh, 13×13×13 k-mesh for the density of states): 42 to 48 s each on 16 vCPUs (AMD EPYC).", "Of these, the runs added for the analysis of the shells (methods run: r²SCAN) used 11 vCPU-minutes.", "Of these, the runs added for the analysis of the Fermi level (methods run: r²SCAN) used 13 vCPU-minutes.", "A calculation may also rest on runs that weren't added for it."]}}